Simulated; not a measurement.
{"formula": "Cd4OS3", "space_group": "Pmn2_1", "property": "Seebeck coefficient against doping and temperature", "of": {"carriers": "electrons"}, "method": {"name": "Boltzmann equation at a constant relaxation time, on r²SCAN's bands with spin–orbit coupling", "program": "The DFT code and BoltzTraP2 26.3.1", "known_error": "In our only tests with gaps over 1 eV in r²SCAN, on three oxides and TiCoSb, whose gaps reach 2.2 eV, it fell short of all 14 measured coefficients, typically by a third. Our checks add no k-points between the lines that a note describes, so a value can occasionally be off by several times what they show, above all where many bands cross near an edge, as in a supercell."}, "notes": ["Each mass is that of one parabolic band with as many electrons and the same conductivity or Seebeck coefficient.", "The values without an axis are for grains of all orientations side by side.", "While one sign of carrier conducts, the coefficient depends on how the relaxation time changes with energy, and not on its length. The second set of values has scattering in proportion to the density of states, which in doped crystals missed measurements by more, nearly always falling short, and sometimes had the wrong sign.", "The highest power factor is sought among the dopings of 10¹⁷ to 10²¹ per cm³ that give the coefficient the carriers' own sign, and leave the Fermi level within 0.5 eV of the gap.", "Doping only moves the Fermi level in the static crystal's bands, which is crude at 10²¹ per cm³. Phonon drag and polarons are left out, and whether the crystal can be so doped or so heated isn't calculated.", "The remaining notes are on the crystal's structure and ground state.", "The gap of an oxide of Zn, Cd, In or tetravalent Sn in r²SCAN is often half the real one."], "structure": {"cell": {"a": 8.03, "b": 6.96, "c": 6.507}, "sites": [["Cd", "2a", 0, 0.1262, 0], ["Cd", "2a", 0, 0.8214, 0.4485], ["Cd", "4b", 0.2285, 0.6793, 0.0023], ["O", "2a", 0, 0.8263, 0.1096], ["S", "2a", 0, 0.1543, 0.6091], ["S", "4b", 0.2465, 0.3294, 0.1117]], "relaxed_in": "r²SCAN", "starting_structure": "a calculated one from the Alexandria database"}, "values": {"net_doping_per_cm3": [1e+18, 1e+19, 1e+20, 1e+21], "seebeck_coefficient_microvolt_per_K": {"300 K": [-248, -91, -26, null], "600 K": [-340, -160, -51, null], "900 K": [-397, -210, -76, null]}, "seebeck_coefficient_with_scattering_by_density_of_states_microvolt_per_K": {"300 K": [-199, -55, -7, null], "600 K": [-283, -108, -16, null], "900 K": [-335, -150, -28, null]}, "seebeck_coefficient_by_axis_microvolt_per_K": {"a": {"300 K": [null, null, -26, null], "600 K": [-339, -159, -51, null], "900 K": [-396, -209, -76, null]}, "b": {"300 K": [-248, -91, -25, null], "600 K": [-340, -160, -50, null], "900 K": [-397, -209, -75, null]}, "c": {"300 K": [-248, -92, -26, null], "600 K": [-340, -160, -51, null], "900 K": [-397, -210, -76, null]}}, "conductivity_over_relaxation_time_1e18_per_ohm_m_s": {"300 K": [0.18, 1.7, 12, null], "600 K": [0.17, 1.6, 12, null], "900 K": [0.15, 1.5, 12, null]}, "conductivity_over_relaxation_time_by_axis_1e18_per_ohm_m_s": {"a": {"300 K": [null, 1.6, 11, null], "600 K": [0.16, 1.5, 11, null], "900 K": [0.15, 1.4, 11, null]}, "b": {"300 K": [0.18, 1.6, 12, null], "600 K": [0.16, 1.6, 12, null], "900 K": [0.15, 1.5, 11, null]}, "c": {"300 K": [0.19, 1.8, 13, null], "600 K": [0.18, 1.7, 13, null], "900 K": [0.16, 1.6, 12, null]}}, "undoped_seebeck_coefficient_microvolt_per_K": {"600 K": -774, "900 K": -518}, "undoped_seebeck_coefficient_with_scattering_by_density_of_states_microvolt_per_K": {"600 K": -935, "900 K": -609}, "undoped_seebeck_coefficient_by_axis_microvolt_per_K": {"a": {"600 K": -681, "900 K": -471}, "b": {"600 K": -802, "900 K": -532}, "c": {"600 K": -838, "900 K": -551}}, "undoped_conductivity_over_relaxation_time_1e18_per_ohm_m_s": {"600 K": 8.8e-05, "900 K": 0.0068}, "undoped_conductivity_over_relaxation_time_by_axis_1e18_per_ohm_m_s": {"a": {"600 K": 8.9e-05, "900 K": 0.0067}, "b": {"600 K": 8.6e-05, "900 K": 0.0066}, "c": {"600 K": 9e-05, "900 K": 0.007}}, "undoped_carriers_of_each_sign_per_cm3": {"600 K": 470000000000000.0, "900 K": 4e+16}, "fermi_level_above_the_conduction_band_bottom_eV": {"300 K": [0.0, 0.11, 0.42, null], "600 K": [-0.07, 0.08, 0.41, null], "900 K": [-0.16, 0.04, 0.4, null]}, "conductivity_mass_in_electron_masses": {"300 K": [0.15, 0.17, 0.24, null], "600 K": [0.17, 0.18, 0.24, null], "900 K": [0.18, 0.19, 0.25, null]}, "seebeck_mass_in_electron_masses": {"300 K": [0.14, 0.15, 0.18, null], "600 K": [0.15, 0.16, 0.18, null], "900 K": [0.16, 0.16, 0.19, null]}, "highest_power_factor_over_relaxation_time_1e10_W_per_m_K2_s": {"300 K": 1.5, "600 K": 4.1, "900 K": 7.4}, "doping_at_that_power_factor_per_cm3": {"300 K": 5e+18, "600 K": 1e+19, "900 K": 3e+19}, "seebeck_coefficient_at_that_power_factor_microvolt_per_K": {"300 K": -135, "600 K": -135, "900 K": -134}, "gap_of_these_bands_eV": 1.14}, "ground_state": {"method": "r²SCAN", "program": "dft", "energy_above_hull_meV_per_atom": 37, "magnetic_order": "none"}, "notes_on_the_results": {"notes": ["The bands have a gap of 1.14 eV, against a gap of 1.14 eV without spin–orbit coupling.", "Within 0.3 eV of their bottom, the conduction bands have minima at Γ (one valley).", "The sums count the calculated bands' states within 1.2 eV of the band edges, with BoltzTraP2's limit on the Fermi function's argument (fd._FD_XMAX) set to 60. For the second set, our script finds the mean squared velocity at each energy in bins of 0.005 meV, on up to eight randomly shifted k-meshes.", "BoltzTraP2 interpolated the bands from 363 k-points that symmetry leaves distinct, and misses further points near the edges by about 1 meV. The crystal's lattice planes lie up to 8.0 Å apart, so each k-point near a band edge was put on a line of 12 across the zone, at right angles to those planes. As a check, the sums were repeated with lines of half as many, and with a Fourier series that is smoother from one line to the next, each time with other random shifts. That changes the given tables of Seebeck coefficients and conductivities by 5% or less, with a coefficient's size taken as at least 86 μV/K and at most 500. Any that it changes by over 5%, or doesn't give, is null, as is an axis's coefficient wherever its conductivity is. So is any mass or power factor that rests on one, or itself changes by over 10%, or whose best doping isn't settled.", "The undoped values hang on the gap, and the coefficient above all on the assumption that electrons and holes have the same relaxation time. At 600 and 900 K they hold only for a perfect crystal, since a real one's defects can outnumber so few carriers. At 300 K so few carriers cross the gap that they aren't given.", "A Seebeck coefficient is also null where the Fermi level would lie over 0.5 eV beyond the gap, which wasn't calculated."]}, "run_times": {"this_property": ["r²SCAN+SOC single point with band energies, 4 runs (16 atoms, 36 k-points): from 51 s (bands at 9 k-points) to 1.9 min (bands at 53 k-points) on 16 vCPUs (Intel Xeon), summing to 4.8 min.", "r²SCAN+SOC single point with band energies, 2 runs (16 atoms, 36 k-points, bands at 140 k-points): 2.2 to 6.6 min each on 16 vCPUs (Intel Xeon).", "BoltzTraP2, band interpolation and Boltzmann transport, 3 runs (16 atoms, 22 bands): from 25 s (363 irreducible k-points) to 37 s (240 irreducible k-points) on 4 vCPUs (AMD EPYC), summing to 94 s.", "BoltzTraP2, band interpolation and search for valleys (16 atoms, 22 bands, 89 irreducible k-points): 8 s on 4 vCPUs (AMD EPYC).", "Together these used 3.7 vCPU-hours."]}}